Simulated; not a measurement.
{"formula": "Sr2LaMn2O7", "space_group": "I4mm", "property": "relaxed structure and formation energy", "method": {"name": "r²SCAN+U (U = 1.7 eV on Mn)", "program": "dft", "known_error": "On oxides and halides with a U in our tests, it missed measured formation enthalpies by 0.03 eV per atom and volumes by 1% on average. Its competing phases and elements may have used any of our builds. Put on one zero, their energies agreed within 0.13 meV per atom in nine of ten, but about one magnetic run in fifty ended in another state."}, "notes": ["A learned potential took the relaxation's first steps, and DFT finished it. No distortion of lower symmetry was looked for, except any that an order of spins or orbitals brings, so the crystal may be unstable against one.", "The hull is built from a list of measured and predicted phases of these elements, in the same method. Most of those were relaxed by a learned potential and then loosely by DFT, which in a few left the potential's cell as it was.", "The energies of the metals with a U, and of O₂, F₂ and Cl₂, each have a shift that is fitted to measured formation enthalpies.", "The states at the Fermi level are averaged over about 0.1 eV.", "A label such as Sr1 counts that element's sites, in the structure's order.", "The formation energy is relative to fcc Sr (ferromagnetic in r²SCAN, unlike the real metal; the moments lower that metal by about 8 meV per Sr atom), double hcp La, Mn's fitted energy and O₂'s fitted energy.", "The relaxed crystal is itself among the listed phases, one from the Materials Project.", "r²SCAN+U can choose the wrong magnetic order, or give one to a crystal that really has none."], "caution": "Some of these results are doubtful; see the notes after them.", "values": {"formation_energy_eV_per_atom": -2.856, "energy_above_hull_meV_per_atom": 21, "band_gap_eV": 0.0, "states_at_fermi_level_per_eV_per_atom": 0.08, "unenhanced_sommerfeld_coefficient_mJ_per_K2_per_mol_of_atoms": 0.18, "density_g_per_cm3": 5.92, "volume_Å3_per_atom": 12.53, "magnetic_order": "ferromagnetic", "kind_of_order_is_decided_in_this_method": false, "net_moment_μB_per_formula_unit": 7.0, "dimensions_of_bonding": 3, "is_polar": true, "nearest_neighbours_Å": {"Mn–O": 1.89, "La–O": 2.35, "Sr–O": 2.48}, "neighbours": {"Sr1": "9 O (1 at 2.48, 4 at 2.56 and 4 at 2.77 Å)", "Sr2": "12 O (4 at 2.68, 4 at 2.74 and 4 at 2.86 Å) [SrO₁₂ cuboctahedron]", "La": "9 O (1 at 2.35, 4 at 2.54 and 4 at 2.75 Å)", "Mn1 and Mn2": "6 O at 1.89 to 2.03 Å [MnO₆ octahedron, angles 87 to 93°]", "O1": "1 Mn at 2.03 Å, 1 La at 2.35 Å and 4 Sr at 2.77 Å", "O2 and O4": "2 Mn at 1.89 to 1.97 Å (179 to 180° apart) and 4 Sr at 2.56 to 2.74 Å", "O3": "1 Mn at 2.01 Å, 1 Sr at 2.48 Å and 4 La at 2.75 Å", "O5": "2 Mn at 1.94 Å (173° apart), 2 La at 2.54 Å and 2 Sr at 2.86 Å"}, "shortest_distances_of_other_pairs_Å": {"Sr–Mn": 3.2, "La–Mn": 3.26, "Sr–Sr": 3.52, "Sr–La": 3.75, "Mn–Mn": 3.85, "La–La": 3.88}, "lowest_mixture_of_other_formulas": [{"formula": "Sr3LaMn2O8", "space_group": "Amm2", "share_of_atoms": 0.449, "formation_energy_eV_per_atom": -2.913, "structure_is_from": "the Materials Project"}, {"formula": "SrLa2Mn3O9", "space_group": "P-3c1", "share_of_atoms": 0.385, "formation_energy_eV_per_atom": -2.884, "structure_is_from": "Alexandria"}, {"formula": "Sr7Mn4O15", "space_group": "P2_1/c", "share_of_atoms": 0.167, "formation_energy_eV_per_atom": -2.709, "structure_is_from": "the Materials Project"}], "energy_above_that_mixture_meV_per_atom": 12}, "structure": {"cell": {"a": 3.878, "c": 20}, "sites": [["Sr", "2a", 0, 0, 0], ["Sr", "2a", 0, 0, 0.176], ["La", "2a", 0, 0, 0.3636], ["Mn", "2a", 0, 0, 0.5827], ["Mn", "2a", 0, 0, 0.7754], ["O", "2a", 0, 0, 0.4811], ["O", "2a", 0, 0, 0.681], ["O", "2a", 0, 0, 0.8758], ["O", "4b", 0, 0.5, 0.0834], ["O", "4b", 0, 0.5, 0.2813]], "relaxed_in": "r²SCAN+U (U = 1.7 eV on Mn)", "before_relaxation": {"source": "a calculated one from the Alexandria database", "space_group": "I4mm", "cell": {"a": 3.937, "c": 20.139}, "sites": [["Sr", "2a", 0, 0, 0], ["Sr", "2a", 0, 0, 0.1759], ["La", "2a", 0, 0, 0.3638], ["Mn", "2a", 0, 0, 0.5824], ["Mn", "2a", 0, 0, 0.7769], ["O", "2a", 0, 0, 0.4802], ["O", "2a", 0, 0, 0.6817], ["O", "2a", 0, 0, 0.8771], ["O", "4b", 0, 0.5, 0.0831], ["O", "4b", 0, 0.5, 0.2834]]}}, "notes_on_the_results": {"notes": ["Through its 9 O, Sr1 shares faces with 5 Sr and 4 Mn, edges with 4 La, and corners with 8 Sr and 1 Mn. Through its 12 O, Sr2 shares faces with 5 Sr, 1 La and 8 Mn, and corners with 8 Sr and 4 La. Through its 9 O, La shares faces with 1 Sr, 4 La and 4 Mn, edges with 4 Sr, and corners with 4 Sr, 4 La and 1 Mn. Through its 6 O, Mn1 shares faces with 8 Sr, and corners with 1 La and 5 Mn (Mn–O–Mn 179 to 180°). Through its 6 O, Mn2 shares faces with 4 Sr and 4 La, and corners with 1 Sr and 5 Mn (Mn–O–Mn 173 to 180°).", "The crystal lies 21 meV per atom above another structure of this formula, one from the Materials Project in space group I4/mmm. That structure has a formation energy of −2.877 eV per atom and 12.5 Å³ per atom, and is listed with 12 atoms in its primitive cell. On its own mesh of k-points, that structure's gap is zero in r²SCAN+U (a full calculation may find another magnetic order, and a gap that differs by about 1 eV).", "The magnetic order is undecided, since the lowest states are too close to rank with confidence.", "The Mn ions lie on a symmetry axis and, by a rough count from the net moment, may have their d level partly filled, and no run started from a Jahn–Teller distortion that alternates from ion to ion. So r²SCAN+U could have missed a gap that needs such a distortion, or an order of the orbitals or charges.", "Occupations of the d shells' natural orbitals, out of 1 for each spin, with U = 1.7 eV on Mn: Mn1, majority 1.00 × 3, 0.65, 0.62 and minority 0.23 × 2, 0.11, 0.10 × 2; Mn2, majority 0.99 × 3, 0.69, 0.59 and minority 0.25, 0.22, 0.11 × 2, 0.10.", "The electrons with a U may settle in several states, and this is the lowest that a search found in this cell.", "The crystal comes out as a metal with its U, which suits insulators: a U favours moments, and an order of charges or orbitals that would open a gap can be missed."]}, "run_times": {"relaxation_and_ground_state": ["The learned potential PET-OMat, first guess at the structure, which DFT may not use (12 atoms): 9 s on 4 vCPUs (Intel Xeon).", "r²SCAN+U single point, 15 runs (spin-polarised): from 10 s (12 atoms, 49 k-points, light settings) to 39 s (24 atoms, 64 k-points, light settings) on 4 vCPUs (Intel Xeon), summing to 5.0 min.", "r²SCAN+U single point, 12 runs (spin-polarised): from 7 s (12 atoms, 8×8×8 k-mesh, light settings) to 75 s (48 atoms, 50 k-points, light settings) on 16 vCPUs, summing to 5.9 min.", "r²SCAN+U search for the lowest filling of the orbitals, 2 runs (12 atoms, 25 k-points, spin-polarised, light settings): 11 to 22 s each on 4 vCPUs (Intel Xeon).", "r²SCAN+U relaxation, 5 runs (spin-polarised): from 17 s (12 atoms, 256 k-points, 6 steps) to 4.3 min (48 atoms, 75 k-points, 7 steps) on 16 vCPUs (AMD EPYC), summing to 6.8 min.", "r²SCAN+U single point, 2 runs (spin-polarised, light settings): 47 s (12 atoms, 128 k-points) and 1.9 min (24 atoms, 64 k-points) on 4 vCPUs (Intel Xeon).", "r²SCAN+U single point with band energies, 2 runs (12 atoms, 784 k-points, spin-polarised): 16 s (bands at 10 k-points) and 31 s (bands at 157 k-points) on 16 vCPUs (AMD EPYC).", "Together these used 4.1 vCPU-hours."]}}